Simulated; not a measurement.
{"formula": "Ag5BiSe4", "space_group": "Immm", "property": "spin–orbit splittings at the band edges", "method": {"name": "r²SCAN with spin–orbit coupling", "program": "dft", "known_error": "In our tests on 11 semiconductors with no atom heavier than tellurium, r²SCAN's split-off energies were typically 5% under the measured ones (in Carrier and Wei, arXiv:cond-mat/0403409), while its gaps are usually too narrow, and its spin splittings have had only one test against measurement (Sakano et al., arXiv:1205.3005)."}, "notes": ["The bands, and so the gap, were made self-consistent with spin–orbit coupling, with no atom moved.", "The crystal has an inversion, which with time reversal keeps every level twofold, so no band's spins are split.", "Coordinates of k are in the reciprocal axes of the conventional cell.", "The remaining notes are on the crystal's structure and ground state.", "The ground state's two gaps alone don't show whether spin–orbit coupling has inverted the bands.", "r²SCAN puts Cu's and Ag's filled d levels too high, so such a compound's gap is typically 0.6 to 1.1 eV too narrow, and can close.", "With spin–orbit coupling a gap in r²SCAN is usually too narrow, unless the bands are inverted, so it needn't be nearer the real one than the gap without."], "caution": "Some of these results are doubtful; see the notes after them.", "values": {"r²SCAN_gap_without_the_coupling_eV": 0.23, "r²SCAN_gap_with_the_coupling_eV": 0.09, "valence_top_at": "zone-boundary point k = (0, 0, 1)", "conduction_bottom_at": "near k = (0, 0.5, 0.16)", "valence_spin_splitting_meV": 0, "valence_spin_splitting_coefficient_α_eV_Å": 0, "conduction_spin_splitting_meV": 0, "conduction_spin_splitting_coefficient_α_eV_Å": 0}, "structure": {"cell": {"a": 4.201, "b": 7.877, "c": 14.609}, "sites": [["Ag", "2a", 0, 0, 0], ["Ag", "8l", 0, 0.2338, 0.3161], ["Bi", "2d", 0.5, 0, 0.5], ["Se", "4h", 0, 0.2701, 0.5], ["Se", "4j", 0.5, 0, 0.2974]], "relaxed_in": "r²SCAN", "starting_structure": "a calculated one from the Alexandria database"}, "ground_state": {"method": "r²SCAN", "program": "dft", "energy_above_hull_meV_per_atom": 65, "magnetic_order": "none"}, "notes_on_the_results": {"notes": ["In so narrow a gap the coupling may have inverted the bands, which this calculation doesn't check.", "Without the coupling, neither edge is a threefold level that lies clear of the other bands, so no split-off energy is given."]}, "run_times": {"this_property": ["r²SCAN+SOC single point with band energies (10 atoms, 64 k-points, with a search for the band edges): 6.9 min on 16 vCPUs (Intel Xeon)."]}}